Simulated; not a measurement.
{"formula": "Fe3O4", "space_group": "Fd-3m", "property": "the elastic constants, and the bulk, shear and Young's moduli, in a hybrid", "method": {"name": "small strains in a hybrid, starting from the crystal as relaxed in PBE0", "program": "dft", "run_in": "PBE0", "in_general": "The crystal is strained slightly along each independent direction, in the hybrid that relaxed it and its own magnetic order. Each cell's atoms are relaxed on a coarse k-mesh, and r²SCAN's change of stress on a fine one corrects for that, except in a magnetic or correlated insulator, or where a strain nearly closes r²SCAN's gap. The moduli are Hill's means at 0 K. The DFT code relaxes the crystal and each strained cell's atoms, and gives the stresses. Our own scripts combine them and fit the constants."}, "caution": "Some of these results are doubtful; see the notes after them.", "structure": {"origin_choice": 2, "cell": {"a": 8.413}, "sites": [["Fe", "8a", 0.125, 0.125, 0.125], ["Fe", "16d", 0.5, 0.5, 0.5], ["O", "32e", 0.2545, 0.2545, 0.2545]], "relaxed_in": "PBE0", "starting_structure": "a measured one from the Crystallography Open Database"}, "values": {"bulk_modulus_in_GPa": null, "shear_modulus_in_GPa": null, "Young's_modulus_in_GPa": null}, "notes_on_the_results": {"notes": ["There are no reliable elastic constants in PBE0. A strained cell lies 1.0 meV per atom lower than it would if its stress were linear in the strain, so the stresses give no reliable elastic constants. That can happen where a strain lets an open shell's orbitals or spins settle into another state, or where the crystal is near an instability.", "A linear fit to the stresses all the same gives, in GPa, C₁₁ = 240, C₁₂ = 169, C₄₄ = 63.1 (atoms relaxed under strains of about 1%, averaged over magnetic domains). Hill's mean of those gives a bulk modulus of 193 GPa and a shear modulus of 50.1 GPa. These numbers may be far off, and don't count as results."]}, "run_times": {"this_calculation": ["PBE0 relaxation in a fixed cell for the elastic constants, 7 runs (14 atoms, 75 k-points, spin-polarised): from 2.7 min (2 steps) to 67 min (9 steps) on 16 vCPUs, summing to 3.1 h."]}}